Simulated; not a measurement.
{"formula": "BaO", "space_group": "Fm-3m", "property": "relaxed structure and ground state", "method": {"name": "B3LYP", "program": "dft", "in_general": "The crystal is relaxed with density functional theory in a plane-wave PAW code, using B3LYP, a hybrid functional that was fitted to molecules, with a fifth of exact exchange, with spin. DFT starts from a learned potential's guess (PET-MAD or PET-OMat) where that lies near the starting structure, and from the starting structure too where the guess goes far. A few collinear magnetic orders are tried wherever a moment survives, and the relaxation keeps the starting symmetry unless such an order lowers it. All this is at 0 K, for perfectly ordered crystals, without zero-point energy, spin–orbit coupling, a Hubbard U or long-range dispersion forces. Here r²SCAN relaxes each crystal first and searches its magnetic orders. B3LYP then relaxes it again on a coarser k-mesh, and its energy is corrected to the usual mesh by the change that r²SCAN shows between the two. In HSE06, where we tested it, that leaves an error of about 2 meV per atom in an insulator, and up to 20 in a metal. Where both functionals give a crystal no moments and a gap of over 0.15 eV, and r²SCAN shows that the coarser mesh displaces its structure, that is corrected in the same way."}, "structure": {"cell": {"a": 5.6}, "sites": [["Ba", "4a", 0, 0, 0], ["O", "4b", 0.5, 0.5, 0.5]], "relaxed_in": "B3LYP", "starting_structure": "a measured one from the Crystallography Open Database", "before_relaxation": {"space_group": "Fm-3m", "cell": {"a": 5.523}, "sites": [["Ba", "4a", 0, 0, 0], ["O", "4b", 0.5, 0.5, 0.5]]}}, "values": {"volume_Å3_per_atom": 21.95, "density_g_per_cm3": 5.8, "formation_energy_eV_per_atom": -2.753, "band_gap_eV": 3.87, "least_direct_gap_eV": 3.87, "magnetic_order": "none"}, "measured": ["Measured at an unlisted temperature: a = 5.523 Å (Wyckoff, Crystal Structures, volume 1, 1963; COD 9008599). That cell is probably in the old kX units, and so may be 0.2% too short. The relaxed volume is 4.2% larger."], "notes_on_the_results": {"notes": ["Relaxed BaO: space group Fm-3m, 2 atoms in the primitive cell, 21.95 Å³ per atom, 5.80 g/cm³", "Neighbours: Ba has 6 O at 2.80 Å [BaO₆ octahedron]. O has 6 Ba at 2.80 Å. The shortest Ba–Ba distance is 3.96 Å.", "Formation energy: −2.753 eV per atom, from bcc Ba (space group Im-3m) and O₂ molecules.", "Magnetism: no moments.", "r²SCAN had relaxed the crystal to 21.30 Å³ per atom.", "Band gap (B3LYP): 3.87 eV, direct, at X. On this structure r²SCAN's gap is 2.47 eV, and direct."]}, "run_times": {"this_calculation": ["The learned potential PET-MAD, first guess at the structure, which DFT may not use (2 atoms): 9 s on 4 vCPUs (AMD EPYC).", "r²SCAN single point, 4 runs (2 atoms): from 1 s (1,024 k-points) to 4 s (6×6×6 k-mesh, spin-polarised) on 4 vCPUs, summing to 9 s.", "r²SCAN relaxation (2 atoms, 6×6×6 k-mesh, 4 steps): 2 s on 4 vCPUs (Intel Xeon 6975P-C).", "B3LYP relaxation (2 atoms, 5×5×5 k-mesh, 5 steps): 10 s on 16 vCPUs (Intel Xeon).", "r²SCAN single point with band energies, 3 runs (2 atoms, 6×6×6 k-mesh): from 1 s (bands at 6 k-points) to 7 s (bands at 68 k-points) on 4 vCPUs (Intel Xeon), summing to 13 s.", "B3LYP single point (2 atoms, 6×6×6 k-mesh): 4 s on 16 vCPUs (Intel Xeon).", "Together these used 5.9 vCPU-minutes."]}}